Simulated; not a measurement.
{"formula": "K2IrH6", "space_group": "Fm-3m", "property": "relaxed structure and formation energy", "method": {"name": "r²SCAN", "program": "dft", "known_error": "On compounds other than oxides and halides in our tests, it missed measured formation enthalpies by 0.06 eV per atom and volumes by 1.6% on average. Its competing phases and elements may have used any of our builds. Put on one zero, their energies agreed within 0.13 meV per atom in nine of ten, but about one magnetic run in fifty ended in another state."}, "notes": ["A learned potential took the relaxation's first steps, and DFT finished it. No distortion of lower symmetry was looked for, except any that an order of spins or orbitals brings, so the crystal may be unstable against one.", "The values with spin–orbit coupling rest on a further run, with no atom moved and the spins started along c. All the others leave it out.", "The hull is built from a list of measured and predicted phases of these elements, in the same method. Most of those were relaxed by a learned potential and then loosely by DFT, which in a few left the potential's cell as it was.", "In our tests the cohesive energies of 22 transition metals missed by 0.4 eV per atom on average, and a compound carries its elements' errors in proportion.", "The formation energy leaves out zero-point energy, which matters with so much hydrogen.", "The formation energy is relative to bcc K, fcc Ir and H₂ molecules.", "Our list of phases has no other structure of this formula, so none was compared.", "With spin–orbit coupling a gap in r²SCAN is usually too narrow, so it needn't be nearer the real one than the gap without.", "The magnetic orders were compared without spin–orbit coupling, which is strong on Ir, and can change which is lowest.", "r²SCAN can choose the wrong magnetic order, or give one to a crystal that really has none."], "caution": "Some of these results are doubtful; see the notes after them.", "structure": {"cell": {"a": 8.185}, "sites": [["K", "8c", 0.25, 0.25, 0.25], ["Ir", "4a", 0, 0, 0], ["H", "24e", 0.2052, 0, 0]], "relaxed_in": "r²SCAN", "before_relaxation": {"source": "a calculated one, made by putting other elements into a structure from the Materials Project or the Crystallography Open Database and relaxing it with the learned potential PET-OMat", "space_group": "Fm-3m", "cell": {"a": 8.309}, "sites": [["K", "8c", 0.25, 0.25, 0.25], ["Ir", "4a", 0, 0, 0], ["H", "24e", 0.202, 0, 0]]}}, "values": {"formation_energy_eV_per_atom": -0.228, "energy_above_hull_meV_per_atom": 189, "cohesive_energy_eV_per_atom": 2.77, "band_gap_eV": 0.75, "gap_is_direct": true, "least_direct_gap_eV": 0.75, "density_g_per_cm3": 3.35, "volume_Å3_per_atom": 15.23, "magnetic_order": "ferromagnetic", "kind_of_order_is_decided_in_this_method": false, "net_moment_μB_per_formula_unit": 1.0, "formation_energy_with_spin_orbit_eV_per_atom": -0.233, "band_gap_with_spin_orbit_eV": 0.51, "dimensions_of_bonding": 3, "is_polar": false, "nearest_neighbours_Å": {"Ir–H": 1.68, "K–H": 2.92}, "neighbours": {"K": "12 H at 2.92 Å [distorted KH₁₂ cuboctahedron]", "Ir": "6 H at 1.68 Å [IrH₆ octahedron]", "H": "1 Ir at 1.68 Å and 4 K at 2.92 Å"}, "shortest_distances_of_other_pairs_Å": {"K–Ir": 3.54}, "lowest_mixture_of_other_formulas": [{"formula": "K2IrH7", "space_group": "Imm2", "share_of_atoms": 0.556, "formation_energy_eV_per_atom": -0.407, "structure_is_from": "our own calculations"}, {"formula": "K3Ir2H9", "space_group": "P6_3/mmc", "share_of_atoms": 0.259, "formation_energy_eV_per_atom": -0.403, "structure_is_from": "Alexandria"}, {"formula": "K3IrH6", "space_group": "Fm-3m", "share_of_atoms": 0.185, "formation_energy_eV_per_atom": -0.468, "structure_is_from": "OQMD"}], "energy_above_that_mixture_meV_per_atom": 189}, "notes_on_the_results": {"notes": ["The magnetic order is undecided, since the lowest states are too close to rank with confidence.", "The gap depends on the order: in r²SCAN and on the same k-points, another state, with opposed spins and no net moment, has a gap that is 0.09 eV wider.", "A distortion to a lower symmetry strains the crystal by up to 2.8% and shifts atoms by up to 0.06 Å, which is averaged out in the structure that is given.", "The band gap is direct, at X. Both edges of the gap belong to the minority spin.", "Without a U, the gap in r²SCAN of a compound with moments on an open d shell can be several times too narrow."]}, "run_times": {"relaxation_and_ground_state": ["r²SCAN single point, 5 runs (9 atoms, spin-polarised): from 8 s (4×4×4 k-mesh) to 21 s (9×9×9 k-mesh) on 4 vCPUs (Intel Xeon), summing to 61 s.", "r²SCAN single point (18 atoms, 256 k-points, spin-polarised, light settings): 7 s on 16 vCPUs (Intel Xeon).", "r²SCAN relaxation (9 atoms, 7×7×7 k-mesh, spin-polarised, 5 steps): 19 s on 16 vCPUs (Intel Xeon).", "r²SCAN single point, 4 runs: from 6 s (9 atoms, 7×7×7 k-mesh, light settings) to 26 s (18 atoms, 150 k-points, spin-polarised) on 4 vCPUs (Intel Xeon), summing to 73 s.", "r²SCAN single point, 2 runs (18 atoms, 216 k-points, spin-polarised, light settings): 8 to 12 s each on 16 vCPUs (Intel Xeon).", "r²SCAN relaxation (18 atoms, 64 k-points, spin-polarised, 5 steps): 14 s on 16 vCPUs (Intel Xeon).", "r²SCAN single point with band energies (9 atoms, 7×7×7 k-mesh, bands at 93 k-points, spin-polarised): 9 s on 16 vCPUs (Intel Xeon).", "r²SCAN single point with band energies, 2 runs (9 atoms, spin-polarised): 6 s (72 k-points, bands at 13 k-points) and 8 s (7×7×7 k-mesh, bands at 17 k-points) on 4 vCPUs (Intel Xeon).", "r²SCAN+SOC single point with band energies (9 atoms, 72 k-points, bands at 13 k-points): 14 s on 4 vCPUs (Intel Xeon).", "r²SCAN+SOC single point with band energies (9 atoms, 72 k-points, with a search for the band edges over many further k-points): 8 s on 16 vCPUs (Intel Xeon).", "Together these used 31 vCPU-minutes."]}}